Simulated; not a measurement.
{"formula": "Y2O3", "space_group": "P-3m1", "property": "point defect", "of": {"defect": "S on O's site", "site": ["O", "1a", 0, 0, 0]}, "method": {"name": "DD-RSH-CAM supercell at one k-point, with the atoms held where r²SCAN left them after a search in PBEsol, and corrected for its size", "program": "VASP 6.6.1, with our DFT code for the band gap and the permittivities, and pydefect 0.10.1 for the correction", "known_error": "This sort of defect wasn't checked systematically, but donors' levels deeper than 0.1 eV were 0.4 eV from measured ones on average, and anion vacancies' 0.2 eV."}, "notes": ["No charge more positive than +4 was calculated, though it may reach one, so a level may be missing. An electron that might trap itself beside it wasn't sought. Only the nearest neighbours are listed, so longer bonds may be left out.", "In our tests on nine oxides of Zn, Cd or main-group metals, DD-RSH-CAM's gap was always wider than the measured one, by 0.7 eV on average. So this gap may be too wide, and levels may lie nearer one edge or both than is given.", "The remaining notes are on the crystal's structure and ground state.", "The gap in r²SCAN is typically 20 to 30% too narrow, by our tests."], "caution": "Some of these results are doubtful; see the notes after them.", "structure": {"cell": {"a": 3.656, "c": 5.847}, "sites": [["Y", "2d", "1/3", "2/3", 0.2492], ["O", "1a", 0, 0, 0], ["O", "2d", "1/3", "2/3", 0.6467]], "relaxed_in": "r²SCAN", "starting_structure": "a calculated one from the Open Quantum Materials Database"}, "values": {"host_band_gap_eV": 7.01, "stable_charges": null, "transition_levels": [{"charges": "+4/0", "above_valence_band_eV": null, "below_conduction_band_eV": null}, {"charges": "0/-2", "above_valence_band_eV": null, "below_conduction_band_eV": null}]}, "ground_state": {"method": "r²SCAN", "program": "our DFT code", "energy_above_hull_meV_per_atom": 55, "magnetic_order": "none"}, "notes_on_the_results": {"notes": ["Charges from +4 to −2 were calculated, in a supercell of 70 atoms whose images lie 9.7 Å apart. There, at one mean-value k-point, away from Γ, VASP relaxed 24 defect structures with PBEsol, and then, with r²SCAN, the best at each charge that the defect held. A relaxation stops, often at its first step in the second functional, once it is predicted to gain under 4 meV more in the first or 8 meV in the second, and that gain is counted. One that runs out of steps may have up to 50 meV left. The size correction (after Kumagai and Oba) uses a static permittivity of 18.7 to 19.1 by axis. Of two sites it is on the one that is lowest at a charge of 0, by 1.91 eV in PBEsol. Its other charges were started only there, and on another site its levels may differ.", "VASP then ran DD-RSH-CAM on eight of the defect's structures and on the perfect cell, with the atoms held. Those are the states that were stable in r²SCAN or might become so, and the hybrid hasn't tested any other charge. The valence-band top is the perfect cell's highest level, moved by r²SCAN's step from its k-point to the true top, and the gap of 7.0 eV is DD-RSH-CAM's by our DFT code. DD-RSH-CAM's share of exact exchange falls from 100% at short range to 24% at long range, which is the inverse of the crystal's electronic permittivity, and is half way between at 0.3 Å.", "The study in r²SCAN has these doubts. At a charge of +4, but for the move of the valence-band top to HSE06's, holes are bound hardly more deeply than in the perfect crystal, if at all, and may lie on the host. So that charge isn't counted. At a charge of +2, but for the move of the valence-band top to HSE06's, holes are bound hardly more deeply than in the perfect crystal, if at all, and may lie on the host. So that charge isn't counted. At a charge of −2, but for the move of the conduction-band bottom to HSE06's, electrons are bound hardly more deeply than in the perfect crystal, if at all, and may lie on the host. So that charge isn't counted. The charge −1 misses being stable by 0.40 eV. But its electron is taken to move with the conduction-band bottom from r²SCAN to HSE06, which adds 0.33 eV, while those at −2 aren't, in much the same structure. So it may be stable, and its energy and levels aren't settled. Whether a charge more positive than 0 is stable isn't known, since that turns on an energy that this method can't give. Whether a charge more negative than 0 is stable isn't known, since that turns on an energy that this method can't give. The hybrid ran only on its structures, so a level beside a charge of +4, +2 and −2 isn't settled here either.", "As the Fermi level rises through the gap, the defect's charge seems to go from +4 to 0, then −2. (+4/0) isn't settled, and came out 1.89 eV above the valence-band top and 5.12 eV below the conduction-band bottom. It takes more than one electron at once (negative U), and there the charge +3 lies 1.16 eV higher, +2 lies 0.06 eV higher and +1 lies 0.80 eV higher. (0/−2) isn't settled, and came out 6.36 eV above the valence-band top and 0.65 eV below the conduction-band bottom. It takes more than one electron at once (negative U), and there the charge −1 lies 0.17 eV higher.", "Counting from the valence-band top, the study from r²SCAN's energies, in HSE06's gap of 5.7 eV, has (+4/+2) at 0.89 eV; (+2/0) at 0.98 eV; (0/−2) at 5.49 eV. That puts (+4/+2) 4.86 eV, (+2/0) 4.77 eV and (0/−2) 0.25 eV below HSE06's conduction-band bottom. Not all of that study's levels are settled.", "At a charge of 0, it has 6 Y at 2.69 Å and 6 O at 3.02 Å, where O had 6 Y at 2.56 Å and 6 O at 2.95 Å. At a charge of −2, it has 6 Y at 2.68 to 2.72 Å and 6 O at 2.94 to 3.06 Å, where O had 6 Y at 2.56 Å and 6 O at 2.95 Å. At a charge of +4, it has 6 O at 1.63 to 3.00 Å and 4 Y at 2.71 to 2.75 Å, where O had 6 Y at 2.56 Å and 6 O at 2.95 Å (of which 2 Y are now 2.80 Å away), and 2 O atoms have moved 1.3 to 1.4 Å towards the defect's site.", "At a charge of +4, DD-RSH-CAM leaves a force of 1.4 eV/Å, net of any in the perfect cell, on an atom, so that state might gain up to some tenths of an eV by relaxing.", "The remaining notes are on the crystal's structure and ground state.", "The crystal lies 55 meV per atom above another structure of this formula, a measured one (COD 1513300) in space group Ia-3."]}, "run_times": {"this_property": ["Our DFT code, r²SCAN DFPT permittivity and Born charges with their ground state (5 atoms, 196 k-points, further k-points of its own for the field's response): 10 s on 4 vCPUs (Intel Xeon Platinum 8488C).", "Our DFT code, RPA@r²SCAN dielectric matrix at one q-point with its ground state (5 atoms, 9 k-points, 607 empty bands, 150 eV screening cutoff): 4 s on 4 vCPUs (AMD EPYC).", "Our DFT code, DD-RSH-CAM single point (5 atoms, 100 k-points): 10 s on 16 vCPUs (AMD EPYC).", "Our DFT code, DD-RSH-CAM's screened stand-in single point with band energies (5 atoms, 100 k-points, bands at 2 k-points): 15 s on 16 vCPUs (AMD EPYC).", "Our DFT code, r²SCAN single point (5 atoms, 196 k-points): 2 s on 4 vCPUs (AMD EPYC 9R45).", "Our DFT code, HSE06 single point with band energies (5 atoms, 100 k-points, bands at 2 k-points): 12 s on 16 vCPUs (AMD EPYC).", "Our DFT code, r²SCAN single point with band energies (5 atoms, 320 k-points, bands at 4 k-points): 6 s on 4 vCPUs (AMD EPYC).", "Our DFT code, r²SCAN DFPT Γ-point phonons, permittivity and Born charges with their ground state (5 atoms, 196 k-points, further k-points of its own for the field's response): 24 s on 4 vCPUs (Intel Xeon Platinum 8175M).", "pydefect, finite-size charge corrections, 38 runs: 2 to 4 s each on 4 vCPUs, summing to 1.7 min.", "Its runs, timed or not, include those on the perfect crystal, and the semilocal search for the defect's structures."]}}